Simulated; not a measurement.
{"formula": "Ca3Mn2W2O12", "space_group": "P1", "property": "magnetic ground state among collinear orders", "method": {"name": "r²SCAN+U (U = 1.7 eV on Mn and 3 eV on W)", "program": "dft", "known_error": "On oxides and halides with a U in our tests, it told rightly whether a magnet has a net moment or is an antiferromagnet in 158 of 184, missed measured ordered moments by 0.3 μB on average, and gave an order to 10 of 11 that really have none. Its competing phases and elements may have used any of our builds. Put on one zero, their energies agreed within 0.13 meV per atom in nine of ten, but about one magnetic run in fifty ended in another state."}, "notes": ["The moments are spins alone, and a site's is that within a sphere whose radius is about 0.4 of its atom's shortest bond.", "A label such as Mn1 counts that element's sites, in the structure's order.", "The values with spin–orbit coupling rest on a further run, with no atom moved and the spins started along c. All the others leave it out.", "In our tests on oxides, the gap in r²SCAN with a U missed measured ones by 0.5 eV on average, and was about as often too wide as too narrow."], "caution": "Some of these results are doubtful; see the notes after them.", "values": {"magnetic_order": "antiferromagnetic", "kind_of_order_is_decided_in_this_method": true, "net_moment_μB_per_formula_unit": 0.0, "site_moments_μB": {"Mn1": [3.28, -3.28], "Mn2": [3.28, -3.28], "O2": [0.04, -0.04], "O3": [0.03, -0.03], "O10": [0.03, -0.03], "O11": [0.03, -0.03]}, "with_spin_orbit": {"sizes_of_spin_moments_μB": {"Mn": 3.28}}, "without_it_on_the_same_k_points": {"sizes_of_spin_moments_μB": {"Mn": 3.28}}, "list_of_orders": [{"order": "the ground state's order (spins opposed in none of the Mn1–Mn2 pairs at 5.25 Å, all at 5.29 Å, half at 5.33 Å and none at 5.39 Å)", "energy_meV_per_magnetic_atom": -8.6}, {"order": "spins opposed in all of the Mn1–Mn2 pairs at 5.25 Å, all at 5.29 Å, all at 5.33 Å and none at 5.39 Å", "energy_meV_per_magnetic_atom": -7.6}, {"order": "spins opposed in none of the Mn1–Mn2 pairs at 5.25 Å, none at 5.29 Å, none at 5.33 Å and all at 5.39 Å", "energy_meV_per_magnetic_atom": -6.7}, {"order": "spins opposed in all of the Mn1–Mn2 pairs at 5.25 Å, none at 5.29 Å, half at 5.33 Å and all at 5.39 Å", "energy_meV_per_magnetic_atom": -6.5}, {"order": "parallel spins", "energy_meV_per_magnetic_atom": 0}]}, "structure": {"cell": {"a": 5.436, "b": 5.552, "c": 7.507, "alpha": 89.34, "beta": 89.68, "gamma": 85.73}, "sites": [["Ca", "1a", 0, 0, 0], ["Ca", "1a", 0.0018, 0.0974, 0.4964], ["Ca", "1a", 0.5217, 0.4954, 0.0015], ["Mn", "1a", 0.0091, 0.5462, 0.2476], ["Mn", "1a", 0.5012, 0.0355, 0.7529], ["W", "1a", 0.0083, 0.549, 0.7375], ["W", "1a", 0.5019, 0.0348, 0.2619], ["O", "1a", 0.0946, 0.5654, 0.0016], ["O", "1a", 0.1717, 0.836, 0.7177], ["O", "1a", 0.2196, 0.8625, 0.2813], ["O", "1a", 0.2858, 0.3212, 0.2893], ["O", "1a", 0.2848, 0.3298, 0.7121], ["O", "1a", 0.4244, 0.0702, 0.9995], ["O", "1a", 0.5845, 0.0178, 0.5021], ["O", "1a", 0.7163, 0.7608, 0.8071], ["O", "1a", 0.7171, 0.76, 0.1983], ["O", "1a", 0.7722, 0.2332, 0.211], ["O", "1a", 0.8126, 0.2851, 0.798], ["O", "1a", 0.9314, 0.5361, 0.4991]], "relaxed_in": "r²SCAN+U (U = 1.7 eV on Mn and 3 eV on W)", "starting_structure": "a calculated one from the Materials Project"}, "ground_state": {"method": "r²SCAN+U", "program": "dft", "energy_above_hull_meV_per_atom": 81}, "notes_on_the_results": {"notes": ["By their coarse meshes of k-points, the list's energies can be several meV off.", "Spins are parallel out to 5.25 Å, and opposed in all of the Mn1–Mn2 pairs at 5.29 Å and in half at 5.33 Å. The spins form (010) layers 2.8 Å apart, two up and two down.", "This is the lowest state found from 16 collinear starts. The list's distances and energies, per Mn, are from rougher runs with fewer k-points, on the structure relaxed from parallel spins. With the full k-points, and relaxed only where that promised a gain, this state lies 8.6 meV per Mn below parallel spins. Relaxing this order promised next to no gain, so its structure is the one to which the parallel start relaxed. In rougher runs, whose k-points may differ, another magnetic order lies only 1.9 meV per Mn above the one that is given, and has a gap in r²SCAN+U that is about 0.6 eV narrower. The list leaves out further states, from −6.2 up.", "The electrons with a U may settle in several states, and this is the lowest that a search found in this cell."]}}